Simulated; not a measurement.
{"formula": "CaNb2O6", "space_group": "P-31m", "property": "point defect", "of": {"defect": "Ca vacancy"}, "method": {"name": "r²SCAN supercell at one k-point, searched from several starting structures in PBEsol, corrected for its size, and set against HSE06's band edges", "program": "VASP 6.6.1, with our DFT code for the band edges and the permittivity, and pydefect 0.10.1 for the correction"}, "notes": ["Charges from +4 to −2 were calculated, in a supercell of 72 atoms whose images lie 9.9 Å apart. There, at one mean-value k-point, away from Γ, VASP relaxed 37 defect structures with PBEsol, and then, with r²SCAN, the best at each charge that the defect held. A relaxation stops, often at its first step in the second functional, once it is predicted to gain under 4 meV more in the first or 8 meV in the second, and that gain is counted. One that runs out of steps may have up to 50 meV left. The size correction (after Kumagai and Oba) uses a static permittivity of 9 to 40 by axis.", "At a charge of 0 or above, the vacancy's holes can bond the anions around it in many ways. So further starting structures brought those anions together, or moved one towards the empty site. The most promising new structures, if any, were also relaxed in r²SCAN, and count where it finds them clearly lower. A still lower one isn't ruled out.", "Each charge's spin was chosen at a k-point that splits degenerate levels, and in PBEsol unless another came close there, so a higher one may be the true one. Only the nearest neighbours are listed, so longer bonds may be left out.", "The remaining notes are on the crystal's structure and ground state.", "In a wide-gap oxide of Ti, V, Nb, Ta, Mo or W, the gap in r²SCAN is typically 0 to 15% below the measured edge of absorption, by our tests."], "caution": "Some of these results are doubtful; see the notes after them.", "structure": {"cell": {"a": 5.276, "c": 4.953}, "sites": [["Ca", "1a", 0, 0, 0], ["Nb", "2d", "1/3", "2/3", 0.5], ["O", "6k", 0.3695, 0, 0.283]], "relaxed_in": "r²SCAN", "starting_structure": "a calculated one from the Open Quantum Materials Database"}, "values": {"stable_charges": null, "transition_levels": null, "formation_energy_with_fermi_level_at_valence_band_top_eV": null, "formation_energy_with_fermi_level_in_mid_gap_eV": null}, "ground_state": {"method": "r²SCAN", "program": "our DFT code", "energy_above_hull_meV_per_atom": 47, "magnetic_order": "none"}, "notes_on_the_results": {"notes": ["The band edges are HSE06's, by our DFT code, 5.2 eV apart. Aligned by the mean electrostatic potential, HSE06's valence-band top lies 0.71 eV below r²SCAN's, and its conduction-band bottom 0.43 eV above r²SCAN's, whose gap is 4.02 eV with the supercell's settings. Unless it is said below, a deep level stays put while those edges move, so its depth changes by that edge's shift.", "The defect's levels aren't settled, since the perfect crystal itself gains by the distortion that the defect sets off.", "What follows is what came out all the same, and none of it is settled. Started from the distortion around one of the defect's states, the perfect supercell falls by 0.75 eV in PBEsol, and each state's energy may hold a gain of that kind. As the Fermi level rises through the gap, the defect's charge goes from +4 to +3, then +2, then −2. (+4/+3) lies 0.95 eV above the valence-band top and 4.21 eV below the conduction-band bottom. (+3/+2) lies 1.41 eV above the valence-band top and 3.75 eV below the conduction-band bottom. (+2/−2) lies 1.55 eV above the valence-band top and 3.61 eV below the conduction-band bottom. It takes more than one electron at once (negative U), and there the charge +1 lies 0.71 eV higher, 0 lies 1.12 eV higher and −1 lies 0.79 eV higher with its hole self-trapped (and its self-interaction taken out).", "At a charge of −2, its 6 nearest O (at first 2.40 Å away) move about 0.1 Å outwards. At a charge of +2, with two unpaired electrons and 98% of the atoms' spin on two O, one O atom nearby moves 1.3 Å towards the site, and then has 1 O at 1.21 Å, while one other O atom moves 1.2 Å towards the site. At a charge of +3, with one unpaired electron and 90% of the atoms' spin on three O, one O atom nearby moves 2.7 Å, into the empty site, and then has 2 O at 1.34 to 1.39 Å. At a charge of +4, one O atom nearby moves 2.7 Å, into the empty site, and then has 2 O at 1.30 Å.", "Formation energy, not settled: 1.46 eV with the Fermi level in mid-gap (−1.94 eV at the valence-band top and −3.70 eV at the conduction-band bottom), under the conditions of growth that favour the defect most, with a chemical potential, counted from the element at 0 K, of −6.26 eV for Ca, in equilibrium with O₂ gas at 1000 K and 1 bar, solid CaNb₄O₁₁ (structure by analogy) and solid Ca₂Nb₂O₇ from the Materials Project. Under the conditions that favour it least, it costs 2.55 eV more. Where the energy is below zero, the defect would form until it had moved the Fermi level. These energies put the crystal 13 meV per atom above its competing phases of other formulas, which is within the functional's error, so it is taken as level with them, which narrows the chemical potentials' range or fixes them.", "At a charge of +3 the defect can capture an electron from the conduction-band bottom, which frees 3.75 eV. Its luminescence isn't settled, since with the atoms held the charge of +2 didn't stay on the defect, so these numbers are only for information. The atoms then rearrange, by 12.5 amu^½ Å in mass-weighted distance, and give 3.20 eV to phonons, so the emission peaks at 0.55 eV. Of that relaxation, 0.13 eV is the correction for the cell's size, mostly for the ions' polarisation beyond it. The motion and its forces are only those within the cell. An atom moves by 1.5 Å or more, so that distance is too long if a like site lies nearer. By the forces that set off that motion, the phonons' mean energy is 15 meV, and so the Huang–Rhys factor is 213. That makes the band 0.52 eV wide at half its height in the cold, and 0.97 eV at 300 K. The two states' parabolas cross 0.02 eV up, which is the classical barrier to capture without light. Any error in HSE06's gap passes into these energies.", "The remaining notes are on the crystal's structure and ground state.", "The crystal lies 47 meV per atom above another structure of this formula, a measured one (COD 9000191) in space group Pbcn."], "on_the_method": {"known_error": "This sort of defect wasn't checked systematically, but donors' levels deeper than 0.1 eV were 0.4 eV from measured ones on average, and anion vacancies' 0.6 eV; formation energies were 0.5 eV off for Schottky and Frenkel pairs, nearly all in halides, and a like calculation of neutral oxygen vacancies was 0.8 eV off."}}, "run_times": {"this_property": ["Our DFT code, r²SCAN single point (9 atoms, 96 k-points): 7 s on 4 vCPUs (Intel Xeon).", "Our DFT code, HSE06 single point (9 atoms, 4×4×4 k-mesh): 9 s on 16 vCPUs (Intel Xeon).", "Our DFT code, r²SCAN single point with band energies (9 atoms, 150 k-points, bands at 4 k-points): 8 s on 4 vCPUs (Intel Xeon).", "Our DFT code, r²SCAN DFPT Γ-point phonons, permittivity and Born charges with their ground state (9 atoms, 96 k-points, further k-points of its own for the field's response): 15 s on 16 vCPUs (AMD EPYC).", "pydefect, finite-size charge corrections, 46 runs: 2 to 6 s each on 4 vCPUs, summing to 2.3 min.", "Its runs, timed or not, include those on the perfect crystal, and any on an element, but not those behind its hull of competing phases."]}}